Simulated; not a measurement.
{"formula": "CaGe(BO3)2", "space_group": "R-3", "property": "doping limits", "method": {"name": "r²SCAN supercells of the charged native defects, at one k-point, corrected for their size, and set against HSE06's band edges", "program": "VASP 6.6.1, with our DFT code for the band edges and the permittivity, and pydefect 0.10.1 for the correction", "known_error": "Where two crystals' limits differed by 0.75 eV or more, the one with the lower value had reached the higher measured carrier density in 26 of 26 p-type pairs, mostly against three oxides, and 36 of 47 n-type ones, and in wide gaps the limits can be too hopeful by 0.7 eV or more."}, "notes": ["The limits are from vacancies of Ca, Ge, B and O; the vacancy of a whole BO₃ ion; interstitial Ca, Ge, B and O; the antisites O on Ca, O on B, O on Ge, Ca on O, B on O, Ge on O, Ge on Ca, Ge on B, Ca on Ge and B on Ge. Net charges are in brackets, with any spin. With its electrons paired, each is taken at its usual charges, or, if it has none, at growing charges of both signs, up to one that is too great for it, and beyond 4 only as far as its ions' full charges lead. Unpaired electrons are tried where one of those states has a level for them. A listed state needn't be the defect's stable one anywhere in the gap, and at a high charge may include carriers that the host traps beside it. No molecular ion was calculated as an interstitial. The supercell has 110 atoms, and its images lie 10.8 Å apart. There, at one mean-value k-point, away from Γ, VASP relaxed 125 defect structures with PBEsol, and then, with r²SCAN, each defect's best at each charge that it held. A relaxation stops, often at its first step in the second functional, once it is predicted to gain under 4 meV more in the first or 8 meV in the second, and that gain is counted. One that runs out of steps may have up to 50 meV left. The size correction (after Kumagai and Oba) uses a static permittivity of 7.5 to 9.4 by axis.", "A limit is the Fermi level at which the first of these native defects costs nothing, and says nothing of whether a dopant dissolves or is shallow.", "The remaining notes are on the crystal's structure and ground state.", "The gap in r²SCAN is typically 20 to 30% too narrow, by our tests."], "caution": "Some of these results are doubtful; see the notes after them.", "values": {"host_band_gap_eV": 6.7, "p_type_limit_above_valence_band_eV": 1.43, "n_type_limit_below_conduction_band_eV": 1.52, "growth_for_these_limits": "the best for each doping", "are_only_lower_bounds": true}, "structure": {"cell": {"a": 4.708, "c": 15.637}, "sites": [["Ca", "3a", 0, 0, 0], ["Ge", "3b", 0, 0, 0.5], ["B", "6c", 0, 0, 0.2335], ["O", "18f", 0.0207, 0.4013, 0.9042]], "relaxed_in": "r²SCAN", "starting_structure": "a calculated one, made by putting other elements into a structure from the Materials Project or the Crystallography Open Database and relaxing it with the learned potential PET-OMat"}, "ground_state": {"method": "r²SCAN", "program": "our DFT code", "energy_above_hull_meV_per_atom": 6, "magnetic_order": "none"}, "notes_on_the_results": {"notes": ["Aligned by the mean electrostatic potential, HSE06's valence-band top lies 0.87 eV below r²SCAN's, and its conduction-band bottom 0.34 eV above r²SCAN's, whose gap is 5.49 eV with the supercell's settings. The chemical potentials are bounded by the crystal's competing phases, calculated in our DFT code with r²SCAN at 0 K, and by O₂ at 1000 K and 1 bar, with free energies from CODATA and the NIST-JANAF tables. Any lower form of its own formula is ignored. These energies put the crystal 6 meV per atom above its competing phases of other formulas, which is within the functional's error, so it is taken as level with them, which narrows the chemical potentials' range or fixes them.", "p-type limit: 1.43 eV, counted from the valence-band top into the gap. With the Fermi level there, Ge on B (+) costs nothing. This is with chemical potentials, counted from the elements at 0 K, of −6.42 eV for Ca, −3.25 eV for Ge, −4.89 eV for B and −1.10 eV for O, in equilibrium with O₂ gas at 1000 K and 1 bar, solid GeO₂ from the Materials Project, solid Ca₂B₆O₁₁ from the Materials Project and solid Ca₁₀Ge₁₆B₆O₅₁ from the Materials Project.", "In that growth, with the Fermi level at the valence-band top, the formation energies, in the order in which the donors would pin it, are −1.43 eV for Ge on B (+), −2.61 eV for the O vacancy (2+), −3.74 eV for the BO₃ vacancy (3+), −2.03 eV for Ge on Ca (2+), −2.18 eV for interstitial B (3+), −2.30 eV for B on O (5+), −1.82 eV for Ca on O (4+), −1.63 eV for interstitial Ge (4+), −0.05 eV for the BO₃ vacancy (2+, spin 1/2), 0.33 eV for Ge on O (4+), 0.52 eV for B on O (4+, spin 1/2), 0.69 eV for interstitial Ge (3+, spin 1/2), 0.87 eV for Ca on O (3+, spin 1/2), 1.25 eV for Ge on O (3+, spin 1/2), 0.86 eV for interstitial Ca (2+), 1.35 eV for B on O (3+), 1.53 eV for interstitial B (2+, spin 1/2), 1.97 eV for interstitial Ge (2+), 1.03 eV for Ge on Ca (+, spin 1/2), 1.27 eV for the O vacancy (+, spin 1/2), 3.29 eV for Ge on O (2+), 3.54 eV for Ca on O (2+), 5.77 eV for O on Ca (3+, spin 3/2), 4.36 eV for B on O (2+, spin 1/2), 7.79 eV for O on Ge (3+, spin 3/2), 5.74 eV for O on Ca (2+), 3.74 eV for O on B (+), 7.82 eV for O on Ge (2+, spin 2), 4.74 eV for interstitial Ca (+, spin 1/2), 5.48 eV for interstitial Ge (+, spin 1/2), 6.60 eV for B on O (+), 7.28 eV for Ge on O (+, spin 1/2) and 8.87 eV for O on Ge (+, spin 3/2). Where a defect costs more at a greater charge, by these energies it never takes that charge with the Fermi level in the gap. Ge on B (+) has 6 O at 1.78 to 2.07 Å, where B had 3 O at 1.38 Å, and lies 0.7 Å off the site.", "n-type limit: 1.52 eV, counted from the conduction-band bottom into the gap. With the Fermi level there, the Ca vacancy (2−) costs nothing. This is with chemical potentials, counted from the elements at 0 K, of −4.79 eV for Ca, 0.00 eV for Ge, −2.45 eV for B and −2.73 eV for O, in equilibrium with elemental Ge, solid GeO₂ from the Materials Project, solid Ca₂B₆O₁₁ from the Materials Project and solid Ca₁₀Ge₁₆B₆O₅₁ from the Materials Project.", "In that growth, with the Fermi level at the conduction-band bottom, the formation energies, in the order in which the acceptors would pin it, are −3.04 eV for the Ca vacancy (2−), −2.71 eV for Ca on Ge (2−), −3.08 eV for the Ge vacancy (4−), −2.30 eV for the B vacancy (3−), −1.53 eV for interstitial O (2−), 0.42 eV for O on Ca (4−), 0.37 eV for the Ge vacancy (3−, spin 1/2), 0.38 eV for the B vacancy (2−, spin 1/2), 0.89 eV for O on Ge (4−), 1.42 eV for O on Ge (6−), 1.28 eV for O on B (3−), 0.64 eV for Ge on B (−), 0.74 eV for B on Ge (−), 1.90 eV for O on Ca (2−), 5.14 eV for Ca on O (4−), 3.86 eV for O on Ge (3−, spin 1/2), 4.71 eV for B on O (3−), 5.55 eV for Ca on O (3−, spin 1/2), 3.72 eV for O on B (2−, spin 1/2), 2.06 eV for Ca on Ge (−, spin 1/2), 2.11 eV for interstitial O (−, spin 1/2), 4.57 eV for Ge on O (2−), 5.37 eV for B on O (2−, spin 1/2), 2.81 eV for the Ca vacancy (−, spin 1/2), 6.43 eV for Ca on O (2−), 6.76 eV for O on Ge (2−), 5.35 eV for Ge on O (−, spin 1/2), 5.79 eV for O on Ca (−, spin 1/2), 6.46 eV for B on O (−), 6.95 eV for O on B (−), 8.14 eV for Ca on O (−, spin 1/2) and 10.94 eV for O on Ge (−, spin 1/2). Where a defect costs more at a greater charge, by these energies it never takes that charge with the Fermi level in the gap. Around the Ca vacancy (2−), its 6 nearest O (at first 2.37 Å away) move about 0.05 Å outwards.", "HSE06 often falls short in a gap this wide. DD-RSH-CAM, a hybrid whose exact exchange follows the crystal's screening in r²SCAN, puts the band edges 9.0 eV apart, by our DFT code and without spin–orbit coupling. In oxides that is often 0.5 eV or more too wide. With its edges in place of HSE06's, the same defects would give a p-type limit of 2.91 eV and an n-type limit of 2.31 eV. That can't be trusted across so large a difference, but the limits from HSE06 are probably too hopeful.", "O on Ca (4+), O on B (3+), O on B (2+), O on Ge (4+), Ge on O (6+) and Ge on O (5+) are left out, since each doesn't hold that charge here, and takes electrons from the valence band or from distant atoms. O on Ca (3−), O on B (5−), O on B (4−), O on Ge (5−), Ge on O (4−) and Ge on O (3−) are left out, since each doesn't hold that charge here, and gives electrons to the conduction band or to distant atoms. O on Ca (+) is left out, since it gave no energy, so a limit may in truth lie deeper in the gap. Whether a defect holds a charge was tested only in PBEsol or r²SCAN, so a state that is left out might be held with the Fermi level between r²SCAN's band edge and HSE06's. One of the runs for each of Ge on O (4+), O on Ca (4−), O on B (5−) and O on Ge (6−) gave no usable energy, so a cheaper form may have been missed. A hole or an electron in a wide orbital that is made of a band's own states is taken to move with that band's edge from r²SCAN to HSE06. The formation energies above include that change, which is 0.87 eV for O on Ca (3+, spin 3/2) and 0.87 eV for the Ca vacancy (−, spin 1/2)."]}, "run_times": {"this_property": ["Our DFT code, r²SCAN single point (10 atoms, 100 k-points): 3 s on 4 vCPUs (Intel Xeon 6975P-C).", "Our DFT code, HSE06 single point with band energies (10 atoms, 4×4×4 k-mesh, bands at 1 k-point): 20 s on 16 vCPUs (Intel Xeon).", "Our DFT code, r²SCAN single point with band energies (10 atoms, 196 k-points, bands at 4 k-points): 4 s on 4 vCPUs (AMD EPYC).", "Our DFT code, r²SCAN DFPT Γ-point phonons, permittivity and Born charges with their ground state (10 atoms, 100 k-points, further k-points of its own for the field's response): 17 s on 4 vCPUs (Intel Xeon 6975P-C).", "pydefect, finite-size charge corrections, 192 runs: 1 to 5 s each on 4 vCPUs, summing to 8.4 min.", "Our DFT code, r²SCAN DFPT permittivity and Born charges with their ground state (10 atoms, 100 k-points, further k-points of its own for the field's response): 8 s on 4 vCPUs (AMD EPYC 9R45).", "Our DFT code, RPA@r²SCAN dielectric matrix at one q-point with its ground state (10 atoms, 4 k-points, 898 empty bands, 150 eV screening cutoff): 8 s on 16 vCPUs (AMD EPYC).", "Our DFT code, DD-RSH-CAM single point (10 atoms, 4×4×4 k-mesh): 9 s on 16 vCPUs (AMD EPYC).", "Our DFT code, DD-RSH-CAM's screened stand-in single point with band energies (10 atoms, 4×4×4 k-mesh, bands at 1 k-point): 22 s on 16 vCPUs (AMD EPYC).", "Its runs, timed or not, include those on the perfect crystal, and any on an element, but not those behind its hull of competing phases."]}}